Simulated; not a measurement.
{"formula": "CuS2", "space_group": "Pa-3", "property": "orbital make-up of the electronic states", "method": {"name": "r²SCAN, with Löwdin's projections of the states", "program": "our DFT code", "known_error": "In our tests on 61 crystals, our DFT code and VASP agreed within 0.05 eV on a centre and 1 point on a share nine times in ten, but another choice of orbitals often changes a share by 10 to 60% of itself, and typically moves a centre by 0.1 eV, or by 0.3 for an early metal's d and 0.7 for a metal's p."}, "notes": ["Our DFT code projects the states on free atoms' orbitals, made orthogonal by Löwdin's method, and our own script averages over energy, so counts and shares are approximate.", "A shell's centre is the mean energy of the middle 80% of its filled states, over all its element's atoms, and its marks are the means around their 10% and 90% points. Its count includes its share of the bonds, so a formally empty shell has one too.", "Energies are from the Fermi level, and states are counted down to −12 eV, or −17 for S 3p. A shell may have gaps between its marks, so its centre is a mean and needn't be a level. Weight in a distant band can pull a mark far out, and the centre too.", "Densities of states are of both spins, and are converged to about 5%, except beside narrow peaks and in dips. Those at the Fermi level are averaged over about 0.1 eV, so beside a steep edge they take in its tail.", "The rest of the states lies in shells that aren't named, such as most elements' outer s, or in no orbital, as between the atoms. Most metals' empty p shells aren't projected on, so their neighbours' counts and shares take in part of that weight.", "The remaining notes are on the crystal's structure and ground state.", "The measured crystal that matches it was made under high pressure, and may be only metastable at normal pressure."], "values": {"filled_shells": {"Cu 3d": {"electrons_per_atom": 9.6, "centre_eV": -2.73, "lower_mark_eV": -4.3, "upper_mark_eV": -1.3}, "S 3p": {"electrons_per_atom": 4.4, "centre_eV": -4.45, "lower_mark_eV": -8.1, "upper_mark_eV": -1.0}}, "states_at_the_fermi_level_per_eV_per_atom": 0.48, "mean_states_per_eV_per_atom_in_ranges_from_the_fermi_level": {"−1.5 to 0 eV": 0.65, "−0.3 to 0 eV": 0.53, "0 to 0.3 eV": 0.46, "0 to 1.5 eV": 0.22}, "shares_at_the_fermi_level_percent": {"S 3p": 63, "Cu 3d": 32, "the rest": 5}, "states_at_the_fermi_level_per_eV_per_atom_of_its_element": {"Cu 3d": 0.46, "S 3p": 0.45}}, "structure": {"cell": {"a": 5.785}, "sites": [["Cu", "4a", 0, 0, 0], ["S", "8c", 0.3991, 0.3991, 0.3991]], "relaxed_in": "r²SCAN", "starting_structure": "a measured one from the Crystallography Open Database"}, "ground_state": {"method": "r²SCAN", "program": "our DFT code", "energy_above_hull_meV_per_atom": 10, "magnetic_order": "none"}, "notes_on_the_results": {"notes": ["Within 1.5 eV of the Fermi level the density of states, per eV and atom and averaged over about 0.1 eV, is highest (0.90) at −1.40 eV. It stays above half of that from −1.53 to +0.23 eV. Within 1.5 eV of the Fermi level it is lowest (0.000) at the upper end of that range."]}, "run_times": {"this_property": ["Our DFT code, r²SCAN single point with density of states (12 atoms, 6×6×6 k-mesh, 12×12×12 k-mesh for the density of states): 13 s on 16 vCPUs (AMD EPYC)."]}}